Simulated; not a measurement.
{"formula": "Sc3CSF", "space_group": "P2_1/m", "property": "band gap", "method": {"name": "HSE06, without phonons or spin–orbit coupling", "program": "dft", "known_error": "In our tests HSE06 left no gap in two magnets that are measured to have one of about 1 eV or more."}, "notes": ["The calculation keeps the crystal's symmetry, so it could miss a gap that needs orbitals or charges to order, or atoms to pair."], "caution": "The crystal's structure or ground state is in some doubt; see the notes after the results.", "structure": {"cell": {"a": 7.074, "b": 3.43, "c": 7.755, "beta": 98.85}, "sites": [["Sc", "2e", 0.0756, 0.25, 0.3553], ["Sc", "2e", 0.2087, 0.25, 0.9458], ["Sc", "2e", 0.6359, 0.25, 0.3533], ["C", "2e", 0.1512, 0.25, 0.6554], ["S", "2e", 0.6543, 0.25, 0.6944], ["F", "2e", 0.6186, 0.25, 0.0745]], "relaxed_in": "r²SCAN", "starting_structure": "a calculated one from the Alexandria database"}, "values": {"band_gap_eV": 0.0, "sizes_of_the_largest_moments_within_atomic_spheres_μB": {"Sc": 0.1}}, "ground_state": {"method": "r²SCAN", "program": "dft", "energy_above_hull_meV_per_atom": 91, "band_gap_eV": 0.0, "magnetic_order": "ferromagnetic", "kind_of_order_is_decided_in_this_method": false}, "notes_on_the_results": {"notes": ["Neither spin has a gap at the Fermi level in HSE06.", "The remaining notes are on the crystal's structure and ground state.", "DFT often gives a metal weak moments that the real one lacks, so this one's may not be real."]}, "run_times": {"this_property": ["HSE06 single point with band energies (12 atoms, 80 k-points, bands at 11 k-points, spin-polarised): 44 s on 16 vCPUs (AMD EPYC)."]}}